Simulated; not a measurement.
{"formula": "Ba2CaYCo8O14", "space_group": "P1", "property": "electric field gradients and quadrupole couplings", "method": {"name": "r²SCAN+U (U = 2.3 eV on Co)", "program": "dft", "known_error": "In our tests on 74 crystals, none a known magnet or with a U, 83 quadrupole couplings lay typically 10% from the measured ones, but small ones can be far off, and in four salts with nearly degenerate d orbitals Fe's Mössbauer splittings were mostly 1.6 to 3 times too large."}, "notes": ["The gradients are for atoms at rest. Vzz is the tensor's principal value of largest size. A coupling is the size of eQVzz/h, for the isotope's tabulated quadrupole moment Q (Stone, IAEA, INDC(NDS)-0833, 2021). A site's number counts its element's sites in the structure's order.", "The gradients are those of the magnetic state, whose order, uneven filling of the orbitals or slight distortion can give a site a gradient or an asymmetry that the structure's symmetry forbids. Where it makes a site's atoms differ, the largest is given. An NQR line leaves out the hyperfine field of that order, which would split it.", "The remaining notes are on the crystal's structure and ground state.", "In our tests on oxides, the gap in r²SCAN with a U missed measured ones by 0.5 eV on average, and was about as often too wide as too narrow.", "r²SCAN+U can choose the wrong magnetic order, or give one to a crystal that really has none.", "With a U, an order of the d orbitals can distort a crystal far more than it really does."], "caution": "Some of these results are doubtful; see the notes after them.", "structure": {"cell": {"a": 6.273, "b": 6.333, "c": 10.253, "alpha": 89.43, "beta": 89, "gamma": 60.52}, "sites": [["Ba", "1a", 0, 0, 0], ["Ba", "1a", 0.3128, 0.3357, 0.4889], ["Ca", "1a", 0.9898, 0.0112, 0.6224], ["Y", "1a", 0.3217, 0.3372, 0.1239], ["Co", "1a", 0.3171, 0.8264, 0.3108], ["Co", "1a", 0.4728, 0.5086, 0.8075], ["Co", "1a", 0.4993, 0.0139, 0.8057], ["Co", "1a", 0.6444, 0.6763, 0.5517], ["Co", "1a", 0.6551, 0.6703, 0.0556], ["Co", "1a", 0.8118, 0.861, 0.3086], ["Co", "1a", 0.837, 0.334, 0.3076], ["Co", "1a", 0.9959, 0.4902, 0.8065], ["O", "1a", 0.1397, 0.6798, 0.2361], ["O", "1a", 0.1511, 0.6878, 0.7722], ["O", "1a", 0.1864, 0.1672, 0.2663], ["O", "1a", 0.1942, 0.1878, 0.7176], ["O", "1a", 0.3312, 0.7571, 0.496], ["O", "1a", 0.4581, 0.5479, 0.9929], ["O", "1a", 0.4908, 0.9878, 0.9968], ["O", "1a", 0.6519, 0.671, 0.7407], ["O", "1a", 0.6602, 0.6735, 0.238], ["O", "1a", 0.6757, 0.1778, 0.2261], ["O", "1a", 0.68, 0.1898, 0.7816], ["O", "1a", 0.739, 0.8963, 0.4981], ["O", "1a", 0.8293, 0.3618, 0.4955], ["O", "1a", 0.9733, 0.4567, 0.9977]], "relaxed_in": "r²SCAN+U (U = 2.3 eV on Co)", "starting_structure": "a calculated one from the Materials Project"}, "values": {"sites": {"Ba1": {"Vzz_1e21_V_per_m2": 6.29, "asymmetry": 0.22, "isotope": "137Ba", "quadrupole_coupling_size_MHz": 35.9, "highest_NQR_line_MHz": 18.1}, "Ba2": {"Vzz_1e21_V_per_m2": -6.44, "asymmetry": 0.34, "isotope": "137Ba", "quadrupole_coupling_size_MHz": 36.8, "highest_NQR_line_MHz": 18.7}, "Ca": {"Vzz_1e21_V_per_m2": -0.73, "asymmetry": 0.71, "isotope": "43Ca", "quadrupole_coupling_size_MHz": 0.721, "highest_NQR_line_MHz": 0.146}, "Y": {"Vzz_1e21_V_per_m2": -2.59, "asymmetry": 0.93}, "Co1": {"Vzz_1e21_V_per_m2": -1.96, "asymmetry": 0.91, "Vzz_axis": "at 52° to its shortest bond (to O)", "isotope": "59Co", "quadrupole_coupling_size_MHz": 20.0, "highest_NQR_line_MHz": 3.9}, "Co2": {"Vzz_1e21_V_per_m2": -9.99, "asymmetry": 0.6, "Vzz_axis": "at 65° to its shortest bond (to O)", "isotope": "59Co", "quadrupole_coupling_size_MHz": 101, "highest_NQR_line_MHz": 20.9}, "Co3": {"Vzz_1e21_V_per_m2": 4.24, "asymmetry": 0.58, "Vzz_axis": "at 53° to its shortest bond (to O)", "isotope": "59Co", "quadrupole_coupling_size_MHz": 43.0, "highest_NQR_line_MHz": 8.9}, "Co4": {"Vzz_1e21_V_per_m2": 15.6, "asymmetry": 0.62, "Vzz_axis": "at 47° to its shortest bond (to O)", "isotope": "59Co", "quadrupole_coupling_size_MHz": 158, "highest_NQR_line_MHz": 32.5}, "Co5": {"Vzz_1e21_V_per_m2": -13.8, "asymmetry": 0.88, "Vzz_axis": "at 62° to its shortest bond (to O)", "isotope": "59Co", "quadrupole_coupling_size_MHz": 140, "highest_NQR_line_MHz": 27.6}, "Co6": {"Vzz_1e21_V_per_m2": 3.55, "asymmetry": 0.59, "Vzz_axis": "at 76° to its shortest bond (to O)", "isotope": "59Co", "quadrupole_coupling_size_MHz": 36.1, "highest_NQR_line_MHz": 7.45}, "Co7": {"Vzz_1e21_V_per_m2": 3.16, "asymmetry": 0.84, "Vzz_axis": "at 59° to its shortest bond (to O)", "isotope": "59Co", "quadrupole_coupling_size_MHz": 32.1, "highest_NQR_line_MHz": 6.36}, "Co8": {"Vzz_1e21_V_per_m2": 1.37, "asymmetry": 0.78, "Vzz_axis": "at 46° to its shortest bond (to O)", "isotope": "59Co", "quadrupole_coupling_size_MHz": 14.0, "highest_NQR_line_MHz": 2.8}, "O1": {"Vzz_1e21_V_per_m2": 2.09, "asymmetry": 0.77, "isotope": "17O", "quadrupole_coupling_size_MHz": 1.3, "highest_NQR_line_MHz": 0.356}, "O2": {"Vzz_1e21_V_per_m2": 3.12, "asymmetry": 0.73, "isotope": "17O", "quadrupole_coupling_size_MHz": 1.93, "highest_NQR_line_MHz": 0.534}, "O3": {"Vzz_1e21_V_per_m2": 2.63, "asymmetry": 0.83, "isotope": "17O", "quadrupole_coupling_size_MHz": 1.63, "highest_NQR_line_MHz": 0.443}, "O4": {"Vzz_1e21_V_per_m2": -3.21, "asymmetry": 0.89, "isotope": "17O", "quadrupole_coupling_size_MHz": 1.99, "highest_NQR_line_MHz": 0.535}, "O5": {"Vzz_1e21_V_per_m2": 3.34, "asymmetry": 0.54, "isotope": "17O", "quadrupole_coupling_size_MHz": 2.07, "highest_NQR_line_MHz": 0.59}, "O6": {"Vzz_1e21_V_per_m2": 3.69, "asymmetry": 0.21, "isotope": "17O", "quadrupole_coupling_size_MHz": 2.28, "highest_NQR_line_MHz": 0.679}, "O7": {"Vzz_1e21_V_per_m2": 3.3, "asymmetry": 0.37, "isotope": "17O", "quadrupole_coupling_size_MHz": 2.05, "highest_NQR_line_MHz": 0.598}, "O8": {"Vzz_1e21_V_per_m2": 1.98, "asymmetry": 0.85, "isotope": "17O", "quadrupole_coupling_size_MHz": 1.23, "highest_NQR_line_MHz": 0.333}, "O9": {"Vzz_1e21_V_per_m2": -2.12, "asymmetry": 0.75, "isotope": "17O", "quadrupole_coupling_size_MHz": 1.31, "highest_NQR_line_MHz": 0.362}, "O10": {"Vzz_1e21_V_per_m2": -2.39, "asymmetry": 0.82, "isotope": "17O", "quadrupole_coupling_size_MHz": 1.48, "highest_NQR_line_MHz": 0.403}, "O11": {"Vzz_1e21_V_per_m2": 3.15, "asymmetry": 0.92, "isotope": "17O", "quadrupole_coupling_size_MHz": 1.95, "highest_NQR_line_MHz": 0.523}, "O12": {"Vzz_1e21_V_per_m2": 3.67, "asymmetry": 0.79, "isotope": "17O", "quadrupole_coupling_size_MHz": 2.27, "highest_NQR_line_MHz": 0.621}, "O13": {"Vzz_1e21_V_per_m2": 3.37, "asymmetry": 0.41, "isotope": "17O", "quadrupole_coupling_size_MHz": 2.09, "highest_NQR_line_MHz": 0.607}, "O14": {"Vzz_1e21_V_per_m2": 3.61, "asymmetry": 0.9, "isotope": "17O", "quadrupole_coupling_size_MHz": 2.23, "highest_NQR_line_MHz": 0.6}}}, "ground_state": {"method": "r²SCAN+U", "program": "dft", "energy_above_hull_meV_per_atom": 18, "magnetic_order": "antiferromagnetic"}, "notes_on_the_results": {"notes": ["By Löwdin's projections, Co2's d orbitals hold 7.01 electrons, and dxy + dx²−y² − (dxz + dyz)/2 − dz² is −0.46, with z along the axis of Vzz; Co4's d orbitals hold 7.00 electrons, and dxy + dx²−y² − (dxz + dyz)/2 − dz² is +0.60, with z along the axis of Vzz; Co5's d orbitals hold 7.00 electrons, and dxy + dx²−y² − (dxz + dyz)/2 − dz² is −0.55, with z along the axis of Vzz. These counts move charge from anions to cations, so they compare only between sites with like neighbours, and to about 0.03 electron. A positive imbalance makes Vzz more positive, but uneven p orbitals, which aren't counted, often outweigh it.", "Where the asymmetry is near 1, Vzz's sign and axis say little.", "The remaining notes are on the crystal's structure and ground state.", "The crystal's relaxation began in space group Cm with 26 atoms in the primitive cell, and didn't keep that symmetry.", "The electrons with a U may settle in several states, and this is the lowest that a search found in this cell."]}, "run_times": {"this_property": ["r²SCAN+U single point with electric field gradients (52 atoms, 72 k-points, spin-polarised): 10 min on 16 vCPUs (AMD EPYC).", "r²SCAN+U single point (52 atoms, 72 k-points, spin-polarised): 12 min on 16 vCPUs (AMD EPYC).", "Together these used 6.0 vCPU-hours."]}}